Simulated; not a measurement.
{"formula": "W2SeS3", "space_group": "Pm", "property": "point defect", "of": {"defect": "interstitial H"}, "method": {"name": "DD-RSH-CAM supercell at one k-point, with the atoms held where r²SCAN+rVV10 left them after a search in PBEsol, and corrected for its size", "program": "VASP 6.6.1, with our DFT code for the band gap and the permittivities, and pydefect 0.10.1 for the correction", "known_error": "This sort of defect wasn't checked systematically, but donors' levels deeper than 0.1 eV were 0.4 eV from measured ones on average, and anion vacancies' 0.2 eV."}, "notes": ["Charges from +1 to −1 were calculated, in a supercell of 48 atoms whose images lie 9.7 Å apart. There, at one mean-value k-point, away from Γ, VASP relaxed 13 defect structures with PBEsol, and then, with r²SCAN+rVV10, the best at each charge that the defect held. A relaxation stops, often at its first step in the second functional, once it is predicted to gain under 4 meV more in the first or 8 meV in the second, and that gain is counted. One that runs out of steps may have up to 50 meV left. The size correction (after Kumagai and Oba) uses a static permittivity of 5.7 to 13.7 by axis.", "Only its likeliest places were calculated, so a lower one may have been missed. Only the nearest neighbours are listed, so longer bonds may be left out.", "The remaining notes are on the crystal's structure and ground state.", "The gap in r²SCAN+rVV10 is typically 20 to 30% too narrow, by our tests.", "With spin–orbit coupling a gap in r²SCAN+rVV10 is usually too narrow, so it needn't be nearer the real one than the gap without."], "caution": "Some of these results are doubtful; see the notes after them.", "structure": {"cell": {"a": 5.544, "b": 3.204, "c": 7.343, "beta": 120.31}, "sites": [["W", "1a", 0, 0, 0], ["W", "1b", 0.4943, 0.5, 0.9994], ["Se", "1a", 0.8442, 0, 0.2696], ["S", "1a", 0.5032, 0, 0.758], ["S", "1b", -0.0016, 0.5, 0.7539], ["S", "1b", 0.3274, 0.5, 0.2443]], "relaxed_in": "r²SCAN+rVV10", "starting_structure": "a calculated one from the Open Quantum Materials Database"}, "values": {"host_band_gap_eV": 1.56, "stable_charges": [1, 0, -1], "transition_levels": [{"charges": "+1/0", "above_valence_band_eV": 1.21, "below_conduction_band_eV": 0.36}, {"charges": "0/-1", "above_valence_band_eV": 1.29, "below_conduction_band_eV": 0.27}]}, "ground_state": {"method": "r²SCAN+rVV10", "program": "our DFT code", "energy_above_hull_meV_per_atom": 3, "magnetic_order": "none"}, "notes_on_the_results": {"notes": ["VASP then ran DD-RSH-CAM on three of the defect's structures and on the perfect cell, with the atoms held. Those are the states that were stable in r²SCAN or might become so, and the hybrid hasn't tested any other charge. The valence-band top is the perfect cell's highest level, moved by r²SCAN's step from its k-point to the true top, and the gap of 1.6 eV is DD-RSH-CAM's by our DFT code. These values leave out spin–orbit coupling, which narrows the ground state's gap by 0.13 eV. DD-RSH-CAM's share of exact exchange falls from 100% at short range to 9% at long range, which is the inverse of the crystal's electronic permittivity, and is half way between at 0.3 Å. Where a band edge is made of d levels whose shell isn't full, DD-RSH-CAM's gap can be far too wide: by 1 to 3 eV in the monoxides from MnO to NiO (Liu et al., 2020, J. Phys.: Condens. Matter 32, 015502). In our tests it is 0.7 eV too wide in TiO₂, whose shell is empty, and in LiCoO₂, whose cobalt has no moment, it is 6.5 eV where HSE06 gives 4.2.", "As the Fermi level rises through the gap, the defect's charge goes from +1 to 0, then −1. (+1/0) lies 1.21 eV above the valence-band top and 0.36 eV below the conduction-band bottom. (0/−1) lies 1.29 eV above the valence-band top and 0.27 eV below the conduction-band bottom.", "Counting from the valence-band top, the study from r²SCAN+rVV10's energies, in HSE06's gap of 1.5 eV, has (+1/0) at 1.05 eV; (0/−1) at 1.29 eV. That puts (+1/0) 0.48 eV and (0/−1) 0.25 eV below HSE06's conduction-band bottom.", "At a charge of +1, it has 3 W at 1.88 Å. At a charge of 0, with one unpaired electron and 46% of the atoms' spin on one W, it has 3 W at 1.91 Å. At a charge of −1, it has 1 Se at 1.65 Å.", "The charge 0 is stable by only 0.04 eV, which is within this method's error, so it may not be stable at all.", "The remaining notes are on the crystal's structure and ground state.", "The crystal's relaxation moved far from the starting structure."]}, "run_times": {"this_property": ["Our DFT code, r²SCAN DFPT permittivity and Born charges with their ground state (6 atoms, 140 k-points, further k-points of its own for the field's response): 21 s on 16 vCPUs (AMD EPYC).", "Our DFT code, RPA@r²SCAN dielectric matrix at one q-point with its ground state (6 atoms, 9 k-points, 1,011 empty bands, 150 eV screening cutoff): 17 s on 16 vCPUs (AMD EPYC).", "Our DFT code, DD-RSH-CAM single point (6 atoms, 144 k-points): 47 s on 16 vCPUs (AMD EPYC).", "Our DFT code, DD-RSH-CAM's screened stand-in single point with band energies (6 atoms, 144 k-points, bands at 3 k-points): 74 s on 16 vCPUs (AMD EPYC).", "Our DFT code, r²SCAN single point, 2 runs (6 atoms): 7 s (72 k-points) and 13 s (320 k-points) on 4 vCPUs (AMD EPYC).", "Our DFT code, r²SCAN single point with band energies, 3 runs (6 atoms): from 6 s (180 k-points, bands at 4 k-points) to 18 s (72 k-points, bands at 165 k-points) on 4 vCPUs (AMD EPYC), summing to 33 s.", "Our DFT code, HSE06 single point with band energies (6 atoms, 144 k-points, bands at 3 k-points): 67 s on 16 vCPUs (AMD EPYC).", "Our DFT code, r²SCAN DFPT Γ-point phonons, permittivity and Born charges with their ground state (6 atoms, 140 k-points, further k-points of its own for the field's response): 30 s on 16 vCPUs (AMD EPYC).", "pydefect, finite-size charge corrections, 15 runs: 2 to 3 s each on 4 vCPUs, summing to 37 s.", "Its runs, timed or not, include those on the perfect crystal, and the semilocal search for the defect's structures."]}}